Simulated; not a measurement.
{"formula": "Ti3Pd4Sb4", "space_group": "I-42m", "property": "Raman spectrum", "method": {"name": "harmonic modes at Γ, from force constants, Born charges and Raman tensors by perturbation theory in r²SCAN, with Placzek's formula for a powder's areas at 532 nm and 300 K, off resonance", "program": "The DFT code, with our own scripts for the modes, their symmetries and their areas", "known_error": "In our tests on 40 insulators, half of 110 measured Raman lines were met within 1.4%, and nine in ten within 7%; the line of largest area was the one that is measured strongest in 8 of 10 crystals (whose spectra we took from memory), and no efficiency was set against a measured one."}, "notes": ["Strongest means of largest area. Widths aren't calculated, and a narrow line may stand taller.", "Only a few kinds of bond are examined in naming a mode's motion, so it may also stretch others.", "Polar modes are given at their transverse frequencies, with only the Raman area that is scattered within about 15 cm⁻¹ of those. Their longitudinal and oblique waves scatter at other frequencies, and are left out of the lines, the total and the shares.", "Stability away from Γ wasn't calculated.", "The values leave out spin–orbit coupling."], "caution": "Some of these results are doubtful; see the notes after them.", "values": {"lines_allowed_by_symmetry": 19, "strongest_line_cm-1": 229, "strongest_line_percent_of_area": 27, "strongest_line_efficiency_1e-9_per_cm_per_sr": 4100, "total_efficiency_1e-9_per_cm_per_sr": 15000, "lines": [{"frequency_cm-1": 93, "symmetry": "E", "area_percent_of_strongest": 31, "kinetic_energy_and_motion": "Sb 62%, Pd 38%"}, {"frequency_cm-1": 96, "symmetry": "A1", "area_percent_of_strongest": 13, "kinetic_energy_and_motion": "Sb 67%, Pd 33%"}, {"frequency_cm-1": 100, "symmetry": "E", "area_percent_of_strongest": 5, "kinetic_energy_and_motion": "Pd 57%, Sb 43%"}, {"frequency_cm-1": 129, "symmetry": "E", "area_percent_of_strongest": 5, "kinetic_energy_and_motion": "Sb 83%"}, {"frequency_cm-1": 134, "symmetry": "B2", "area_percent_of_strongest": 9, "kinetic_energy_and_motion": "Sb 78%"}, {"frequency_cm-1": 147, "symmetry": "B1", "area_percent_of_strongest": 8, "kinetic_energy_and_motion": "Pd 96%; stretches Pd–Sb"}, {"frequency_cm-1": 165, "symmetry": "B2", "area_percent_of_strongest": 3, "kinetic_energy_and_motion": "Pd 78%; stretches Pd–Sb"}, {"frequency_cm-1": 167, "symmetry": "E", "area_percent_of_strongest": 31, "kinetic_energy_and_motion": "Sb 40%, Pd 39%, Ti 21%; stretches Pd–Sb"}, {"frequency_cm-1": 169, "symmetry": "A1", "area_percent_of_strongest": 24, "kinetic_energy_and_motion": "Pd 99%; stretches Pd–Sb"}, {"frequency_cm-1": 172, "symmetry": "E", "area_percent_of_strongest": 3, "kinetic_energy_and_motion": "Sb 39%, Ti 35%, Pd 26%; stretches Pd–Sb"}, {"frequency_cm-1": 190, "symmetry": "B2", "area_percent_of_strongest": 3, "kinetic_energy_and_motion": "Sb 46%, Pd 44%; stretches Pd–Sb"}, {"frequency_cm-1": 199, "symmetry": "E", "area_percent_of_strongest": "<1", "kinetic_energy_and_motion": "Sb 48%, Pd 46%; stretches Pd–Sb"}, {"frequency_cm-1": 202, "symmetry": "A1", "area_percent_of_strongest": 9, "kinetic_energy_and_motion": "Pd 68%, Sb 32%; stretches Pd–Sb"}, {"frequency_cm-1": 229, "symmetry": "E", "area_percent_of_strongest": 100, "kinetic_energy_and_motion": "Ti 70%, Pd 26%"}, {"frequency_cm-1": 230, "symmetry": "B2", "area_percent_of_strongest": 62, "kinetic_energy_and_motion": "Ti 70%, Pd 25%"}, {"frequency_cm-1": 233, "symmetry": "B1", "area_percent_of_strongest": 26, "kinetic_energy_and_motion": "Ti 96%"}, {"frequency_cm-1": 241, "symmetry": "B2", "area_percent_of_strongest": 4, "kinetic_energy_and_motion": "Ti 82%"}, {"frequency_cm-1": 246, "symmetry": "E", "area_percent_of_strongest": 11, "kinetic_energy_and_motion": "Ti 66%, Sb 17%, Pd 17%"}, {"frequency_cm-1": 249, "symmetry": "E", "area_percent_of_strongest": 28, "kinetic_energy_and_motion": "Ti 75%, Sb 18%"}], "optical_modes_by_where_symmetry_allows_them": {"Raman": "3A1 + 2B1", "Raman and infrared": "5B2 + 9E", "neither Raman nor infrared": "2A2"}, "mean_electronic_permittivity": 20.22}, "structure": {"cell": {"a": 6.179, "c": 12.173}, "sites": [["Ti", "2a", 0, 0, 0], ["Ti", "4d", 0, 0.5, 0.25], ["Pd", "8i", 0.2358, 0.2358, 0.1293], ["Sb", "4c", 0, 0.5, 0], ["Sb", "4e", 0, 0, 0.2635]], "relaxed_in": "r²SCAN", "starting_structure": "a calculated one from the Open Quantum Materials Database"}, "ground_state": {"method": "r²SCAN", "program": "dft", "energy_above_hull_meV_per_atom": 0, "magnetic_order": "none"}, "notes_on_the_results": {"notes": ["A spectrum might not resolve the strongest and the line at 229.8 cm⁻¹. As one line, they would have an efficiency of 6578 × 10⁻⁹ per cm and steradian, but only vibrations that symmetry makes equal count as one line here.", "For the three strongest lines, the sites with at least 15% of the kinetic energy are: Ti2 (58%) and Pd (26%) in the E line at 229 cm⁻¹; Ti2 (53%), Pd (25%) and Ti1 (18%) in the B2 line at 230 cm⁻¹; Pd (39%), Sb1 (33%) and Ti2 (21%) in the E line at 167 cm⁻¹. An element's sites are numbered in the structure's order.", "With a least direct gap of only 0.96 eV in r²SCAN, the Raman strengths are rough, and in our test a gap of 1.2 eV gave ZnO the wrong strongest line. They grow fast as a gap narrows, so any error in the gap shows in them, and a laser of 2.33 eV that is near the real gap, or above it, gives other strengths, by resonance.", "The remaining notes are on the crystal's structure and ground state.", "Without spin–orbit coupling, a narrow gap in r²SCAN of a compound of Sb, Te, Hg or Tl can be too wide as well as too narrow."]}, "run_times": {"this_property": ["r²SCAN DFPT Γ-point phonons, permittivity and Born charges with their ground state (11 atoms, 5×5×5 k-mesh, further k-points of its own for the field's response): 6 s on one H100 GPU.", "r²SCAN DFPT Raman tensors and χ⁽²⁾ with their ground state (11 atoms, 4×4×4 k-mesh, 6×6×6 k-mesh for the density and further k-points of its own for the field's response): 3.8 min on 16 vCPUs (Intel Xeon).", "Together these used 61 vCPU-minutes and 6 s of an H100."]}}